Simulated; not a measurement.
{"formula": "Ca2PbZrO6", "space_group": "R3", "property": "spin–orbit splittings at the band edges", "method": {"name": "r²SCAN with spin–orbit coupling", "program": "dft", "known_error": "In our tests on 11 semiconductors with no atom heavier than tellurium, r²SCAN's split-off energies were typically 5% under the measured ones (in Carrier and Wei, arXiv:cond-mat/0403409), while its gaps are usually too narrow, and its spin splittings have had only one test against measurement (Sakano et al., arXiv:1205.3005)."}, "notes": ["The bands, and so the gap, were made self-consistent with spin–orbit coupling, with no atom moved.", "Coordinates of k are in the reciprocal axes of the conventional cell.", "The remaining notes are on the crystal's structure and ground state.", "The gap in r²SCAN is typically 20 to 30% too narrow, by our tests."], "structure": {"cell": {"a": 5.704, "c": 14.548}, "sites": [["Ca", "3a", 0, 0, 0], ["Ca", "3a", 0, 0, 0.4997], ["Pb", "3a", 0, 0, 0.2222], ["Zr", "3a", 0, 0, 0.7223], ["O", "9b", 0.067, 0.7226, 0.7892], ["O", "9b", 0.0712, 0.3599, 0.2916]], "relaxed_in": "r²SCAN", "starting_structure": "a calculated one from the Alexandria database"}, "values": {"r²SCAN_gap_without_the_coupling_eV": 3.0, "r²SCAN_gap_with_the_coupling_eV": 3.01, "valence_top_at": "near k = (0.35, −0.23, 0.83)", "conduction_bottom_at": "zone-boundary point k = (0, 0.5, 1)", "valence_spin_splitting_meV": 13, "conduction_spin_splitting_meV": 0, "conduction_spin_splitting_coefficient_α_eV_Å": "under 0.05"}, "ground_state": {"method": "r²SCAN", "program": "dft", "energy_above_hull_meV_per_atom": 25, "magnetic_order": "none"}, "notes_on_the_results": {"notes": ["Without the coupling, neither edge is a threefold level that lies clear of the other bands, so no split-off energy is given.", "Spins at the valence edge: the band's two branches lie 13 meV apart. The edge is a valley away from the k-points at which time reversal makes them meet, so it has no linear coefficient. Of such points the band comes nearest to the edge at the zone-boundary point k = (0.5, 0, 0.5), 44 meV lower, near which its branches part by 2αk, with α of 0.13 eV Å roughly along [1 3 0], 0.07 roughly along [3 0 −1], and next to nothing at right angles to both.", "Spins at the conduction edge: the band's two branches lie within 1 meV of each other. Near the zone-boundary point k = (0, 0.5, 1) they have no splitting that is linear in k, or one with a coefficient under 0.05 eV Å. The fit gives about 0.040, which is too small to be resolved here."]}, "run_times": {"this_property": ["r²SCAN+SOC single point with band energies (10 atoms, 4×4×4 k-mesh, with a search for the band edges over many further k-points): 27 s on 16 vCPUs (Intel Xeon)."]}}